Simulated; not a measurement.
{"formula": "Ba2SnRuO6", "space_group": "Fm-3m", "property": "magnetic ordering temperature, exchange couplings and magnons", "method": {"name": "r²SCAN linear response, with a classical Monte Carlo", "program": "The DFT code and UppASD 6.0.2"}, "notes": ["These values belong to the calculated collinear order, which may well not be the real one, and another order would have others.", "The spins are turned slightly, with all the electrons free to relax, and the energy is mapped on E = −Σ J e·e over pairs of unit vectors, so a positive J favours parallel spins.", "The Curie–Weiss temperature is much rougher than an ordering temperature, and can have the wrong sign where couplings compete.", "A coupling's neighbours are the number of such pairs that an atom of its first site has, on average.", "The values leave out spin–orbit coupling.", "The remaining notes are on the crystal's structure and ground state.", "Without a U, r²SCAN can turn an insulating oxide or halide with moments into a metal.", "The magnetic orders were compared without spin–orbit coupling, which is strong on Ru, and can change which is lowest.", "r²SCAN can give a metal moments that are too large, or that the real one lacks, and can choose the wrong order."], "caution": "Some of these results are doubtful; see the notes after them.", "values": {"neel_temperature_K": 22, "mean_field_temperature_K": 39, "curie_weiss_temperature_K": -54, "model_keeps_the_order": true, "magnon_bandwidth_meV": 30, "fastest_magnon_speed_km_per_s": 16, "mean_spins_with_what_they_induce_μB": {"Ru": 2.0}, "chief_couplings": [{"pair": "Ru–Ru", "distance_Å": 5.77, "neighbours": 8, "spins": "opposed", "J_meV": -2.88}, {"pair": "Ru–Ru", "distance_Å": 5.77, "neighbours": 4, "spins": "parallel", "J_meV": 0.42}, {"pair": "Ru–Ru", "distance_Å": 8.16, "neighbours": 4, "spins": "parallel", "J_meV": 0.48}, {"pair": "Ru–Ru", "distance_Å": 8.16, "neighbours": 2, "spins": "parallel", "J_meV": 0.29}, {"pair": "Ru–Ru", "distance_Å": 10.0, "neighbours": 24, "spins": "67% opposed", "J_meV": 0.07}, {"pair": "Ru–Ru", "distance_Å": 11.55, "neighbours": 4, "spins": "parallel", "J_meV": 0.12}, {"pair": "Ru–Ru", "distance_Å": 11.55, "neighbours": 8, "spins": "parallel", "J_meV": 0.09}]}, "structure": {"cell": {"a": 8.164}, "sites": [["Ba", "8c", 0.25, 0.25, 0.25], ["Sn", "4a", 0, 0, 0], ["Ru", "4b", 0.5, 0.5, 0.5], ["O", "24e", 0.2525, 0, 0]], "relaxed_in": "r²SCAN", "starting_structure": "a calculated one from the Alexandria database"}, "ground_state": {"method": "r²SCAN", "program": "dft", "energy_above_hull_meV_per_atom": 61, "magnetic_order": "antiferromagnetic"}, "notes_on_the_results": {"notes": ["An oxide or a halide without a gap is often a false metal, whose couplings can be far from the real crystal's.", "In this calculation it is a metal. The moment on O (0.16 μB) counts as induced, and not as a spin. Induced moments are by Hirshfeld's partitioning.", "All of one atom's couplings add up to: Ru +28.7 meV. In such a sum each counts as positive where it favours this order. The model fades them out between 12 and 24 Å, and each sum is of the faded ones, though the chief couplings are given whole. Pairs that the crystal's symmetry relates have different couplings in this order, which no Heisenberg model on a rigid lattice would give. One cause may be that the order strains the cell, so that the pairs' lengths differ from those listed by up to 0.09 Å. The couplings are therefore averaged for all but the magnons, and then add up to: Ru +10.1 meV. In the model, parallel spins lie 12 meV per spin above this order, with the structure held.", "In the model this order is stable against every small turn, so no spiral, canting or other order lies lower.", "Couplings that oppose this order cancel 48% of those that favour it. The Monte Carlo's figure is sensitive to errors in that share.", "The magnons are from linear spin-wave theory without anisotropy. The higher magnons would be broadened by the electrons' spin flips.", "The response is on a k-mesh of 432 points, with a smearing of 0.1 eV.", "A metal's distant couplings converge slowly. In our test on 142 metals of up to 16 atoms, by the force theorem, a k-mesh 1.5 times as fine, with the couplings faded out by 36 Å, changed the mean-field temperature by a median 1%. It changed those stiffnesses and magnon speeds that we would give as values by a median 3%, and one in ten by over 14%, and it reversed the order's stability against small turns in 9 of the metals.", "The remaining notes are on the crystal's structure and ground state.", "In its magnetic order, a distortion strains the crystal by up to 1.2% and shifts atoms by up to 0.04 Å, which is averaged out in the structure that is given."]}, "run_times": {"this_property": ["r²SCAN single point (20 atoms, 64 k-points, spin-polarised, light settings): 28 s on 4 vCPUs (Intel Xeon).", "r²SCAN single point with exchange couplings (20 atoms, 432 k-points, spin-polarised): 7.3 min on 8 vCPUs (Intel Xeon).", "UppASD, classical Heisenberg Monte Carlo temperature scan with the model's ground state and spin waves (2 spins and 428 couplings per cell, supercells of some thousands of spins): 4.4 min on 2 vCPUs (AMD EPYC).", "Together these used 69 vCPU-minutes."]}}